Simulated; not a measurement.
{"formula": "LuFe2O4", "space_group": "R-3m", "property": "sound speeds, the Debye temperature, and rough estimates of the thermal conductivity", "method": {"name": "Christoffel's equation for sound, starting from the crystal as relaxed in r²SCAN+rVV10", "program": "dft", "in_general": "The elastic constants, from strained cells in the ground state's own method, give the speeds and the Debye temperature. Cahill's model gives the conductivity of a glass, and Slack's formula a rough one for the crystal, with no scattering calculated and the anharmonicity guessed from Poisson's ratio. In our test on 51 measured crystals, with r²SCAN's elastic constants, Slack's was typically off by a factor of 2.6, either way. The ground state's own program gives the stresses. Our own scripts fit the elastic constants to them, and apply the published formulas.", "caveats": ["The ground state's runs didn't search the filling of the open d or f shell, so a state of lower energy, perhaps with a gap, may have been missed."]}, "values": {"longitudinal_sound_speed_of_a_polycrystal_in_km/s": null, "shear_sound_speed_of_a_polycrystal_in_km/s": null, "Debye_mean_of_the_sound_speeds_in_km/s": null, "highest_sound_speed_in_any_direction_in_km/s": null, "lowest_sound_speed_in_any_direction_in_km/s": null, "acoustic_impedance_of_a_polycrystal_in_MRayl": null, "Debye_temperature_from_the_elastic_constants_in_K": null, "least_lattice_thermal_conductivity_at_300_K_by_Cahill's_model_in_W/(m_K)": null, "lattice_thermal_conductivity_at_300_K_by_Slack's_formula_in_W/(m_K)": null}, "structure": {"cell": {"a": 3.411, "c": 24.845}, "sites": [["Lu", "3a", 0, 0, 0], ["Fe", "6c", 0, 0, 0.2126], ["O", "6c", 0, 0, 0.127], ["O", "6c", 0, 0, 0.2916]], "relaxed_in": "r²SCAN+rVV10", "starting_structure": "a calculated one from the Materials Project"}, "notes_on_the_results": {"notes": ["Sound, from the elastic constants by the DFT code's r²SCAN+rVV10: not settled. A strained cell lies 0.8 meV per atom lower than it would if its stress were linear in the strain, so the stresses give no reliable elastic constants. That can happen where a strain lets an open shell's orbitals or spins settle into another state, or where the crystal is near an instability."]}, "run_times": {"this_calculation": ["r²SCAN+rVV10 relaxation in a fixed cell for the elastic constants, 9 runs (14 atoms, 1,008 k-points, spin-polarised): from 58 s (1 step) to 12 min (6 steps) on 16 vCPUs, summing to 55 min.", "r²SCAN+rVV10 single point for the elastic constants (14 atoms, 1,008 k-points, spin-polarised): 1.7 min on 16 vCPUs (Intel Xeon).", "Together these used 15 vCPU-hours."]}}